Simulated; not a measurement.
{"material": "amorphous In₀.₈Hf₀.₂O₁.₆ on 4H-SiC", "family": "amorphous insulators on GaN and silicon carbide", "design": {"channel": "4H-SiC", "host": "In", "guest": "Hf", "share": 0.2, "nitrogen": 0}, "what": "one cell of amorphous In₀.₈Hf₀.₂O₁.₆", "formula": "Hf9In36O72", "method": "Quenched from the melt with the learned potential PET-MAD, which also gave the vibrations, and relaxed with its cell in r²SCAN (our DFT code). The gap with vibrations is from one snapshot, so its difference from the gap at rest is noisy. A gap is at Γ. It passes over one filled level for every 20 anions, and up to as many empty ones that are spread over fewer than ten atoms. The optical permittivity is from r²SCAN in VASP.", "check_against_measurements": {"summary": "Barriers for holes were compared with 18 photoemission values from three groups, mostly of simple oxides on GaN. A change of insulator within one group's values was 0.63 eV off, against 1.03 eV for predicting no change, but among the metal oxides alone it was hardly better than predicting no change. Barriers for electrons failed the same check (1.6 eV off, no better than no change), and oxynitrides, the interface's own dipole and the other properties are unchecked.", "properties": {"barrier for holes": {"bar": "missed, with an error in a change of 0.63 eV, where 0.5 was allowed and predicting no change gives 1.03", "least_change_taken_as_resolved": "0.65 eV"}}, "failed": {"barrier for electrons": "an error in a change of 1.63 eV, against a bar of 0.50 and 1.60 for predicting no change"}}, "known_limit": "Against 12 measured cases on GaN and SiC, ten of this method's conduction edges were within about 0.8 eV, as often high as low. MgO's was about 3 eV too low, and that of an oxide of Al and Ti 1.5 eV too high. So a change in the barrier for electrons between insulators was no better than predicting none.", "caveats": ["By our own rule, a cell is partly crystallised if its cations' strongest Bragg peak is over half a perfect crystal's. Glassy ones have 0.15 to 0.4 of it, and some lie between.", "The hybrid's gaps of these glasses can miss those of real films by about 2 eV either way. Silica's is 9.9 eV against a measured 8.9 (Afanas'ev and Stesmans, 2000), and MgO's barriers on GaN are 2.3 eV for holes and 0.1 for electrons, against a measured 1.2 and 2.8 (Supardan and colleagues, 2019)."], "quench_ps": 14.7, "partly_crystallised": false, "density_g_cm3": 7.11, "optical_permittivity_zz": 4.164, "gap_ev": {"r2scan": 1.972, "hse06": 2.943, "dielectric_dependent_pbe0": 3.58, "dielectric_dependent_pbe0_with_vibrations": 3.349}, "cations": {"Hf": {"anions_around": 6.222, "median_bond_angstrom": 2.089}, "In": {"anions_around": 5.222, "median_bond_angstrom": 2.14}}, "largest_force_left_ev_angstrom": 0.037, "structure_from_learned_potential": {"lattice_angstrom": [[11.718, 0.0, 0.0], [0.0, 11.718, 0.0], [0.0, 0.0, 11.718]], "sites_fractional": [["O", 0.6526, 0.0225, 0.6852], ["Hf", 0.3294, 0.7587, 0.4158], ["O", 0.212, 0.8311, 0.5175], ["O", 0.6153, 0.4878, 0.6003], ["In", 0.7432, 0.8709, 0.7508], ["O", 0.4584, 0.7081, 0.2889], ["In", 0.4383, 0.0122, 0.0635], ["O", 0.0978, 0.0105, 0.8586], ["O", 0.5522, 0.1517, 0.0608], ["Hf", 0.7776, 0.4381, 0.6252], ["O", 0.2346, 0.7822, 0.2539], ["O", 0.3679, 0.6299, 0.8139], ["O", 0.506, 0.9839, 0.2301], ["O", 0.7647, 0.4961, 0.7818], ["O", 0.1447, 0.4039, 0.5471], ["O", 0.3731, 0.3154, 0.9565], ["O", 0.6848, 0.9286, 0.9127], ["O", 0.8103, 0.521, 0.178], ["In", 0.6368, 0.5165, 0.1438], ["In", 0.4581, 0.7296, 0.7018], ["O", 0.1982, 0.8343, 0.9886], ["O", 0.1831, 0.4758, 0.8485], ["O", 0.6795, 0.2727, 0.277], ["O", 0.4219, 0.6682, 0.5374], ["O", 0.2323, 0.6079, 0.4015], ["In", 0.5613, 0.5812, 0.4583], ["In", 0.8256, 0.7299, 0.4712], ["O", 0.935, 0.4442, 0.9508], ["In", 0.0618, 0.7923, 0.63], ["Hf", 0.9421, 0.1316, 0.2076], ["O", 0.4107, 0.8933, 0.7369], ["In", 0.9669, 0.2068, 0.4737], ["O", 0.7968, 0.8588, 0.5858], ["Hf", 0.8737, 0.8634, 0.1943], ["In", 0.937, 0.5871, 0.0755], ["O", 0.7089, 0.808, 0.1788], ["O", 0.8659, 0.1141, 0.5976], ["In", 0.807, 0.4076, 0.3195], ["O", 0.3585, 0.3702, 0.6632], ["In", 0.2059, 0.6505, 0.903], ["O", 0.1404, 0.2312, 0.81], ["O", 0.9636, 0.4956, 0.6876], ["O", 0.8235, 0.5564, 0.5064], ["In", 0.2843, 0.4482, 0.4494], ["O", 0.7929, 0.0357, 0.1624], ["In", 0.652, 0.7891, 0.0102], ["O", 0.7023, 0.2835, 0.6198], ["In", 0.2321, 0.254, 0.6532], ["O", 0.5617, 0.6318, 0.0344], ["In", 0.5196, 0.3466, 0.3033], ["In", 0.173, 0.9084, 0.1473], ["O", 0.9031, 0.8864, 0.0203], ["O", 0.7783, 0.6539, 0.9606], ["O", 0.9304, 0.1645, 0.0325], ["O", 0.9767, 0.726, 0.1935], ["In", 0.641, 0.1106, 0.2216], ["In", 0.074, 0.3737, 0.2269], ["O", 0.4708, 0.842, 0.033], ["O", 0.4554, 0.4158, 0.4547], ["O", 0.4358, 0.894, 0.4388], ["O", 0.8911, 0.3643, 0.4839], ["O", 0.2545, 0.3714, 0.2879], ["In", 0.8333, 0.3161, 0.0158], ["In", 0.3032, 0.4228, 0.1035], ["O", 0.1627, 0.7825, 0.7761], ["O", 0.6683, 0.3839, 0.0219], ["O", 0.0069, 0.6823, 0.5073], ["In", 0.0234, 0.8455, 0.9001], ["O", 0.6209, 0.7248, 0.7757], ["O", 0.6364, 0.0185, 0.3914], ["In", 0.5249, 0.3247, 0.6162], ["In", 0.5867, 0.8413, 0.3142], ["In", 0.7892, 0.0001, 0.4802], ["O", 0.8634, 0.029, 0.7992], ["O", 0.4799, 0.1574, 0.5443], ["O", 0.4372, 0.1914, 0.29], ["O", 0.4684, 0.4433, 0.166], ["O", 0.3034, 0.589, 0.0432], ["O", 0.3583, 0.0622, 0.9064], ["Hf", 0.0083, 0.0998, 0.734], ["In", 0.3578, 0.4518, 0.8237], ["In", 0.4745, 0.0572, 0.7047], ["In", 0.1129, 0.6417, 0.2725], ["O", 0.0751, 0.2067, 0.3095], ["O", 0.8556, 0.8698, 0.3636], ["O", 0.5329, 0.4287, 0.8403], ["In", 0.2534, 0.1848, 0.26], ["O", 0.2672, 0.0599, 0.1244], ["O", 0.9155, 0.254, 0.7568], ["O", 0.0484, 0.9653, 0.6256], ["O", 0.0097, 0.4991, 0.3437], ["O", 0.9059, 0.311, 0.1961], ["O", 0.6416, 0.4888, 0.3267], ["O", 0.0987, 0.1677, 0.58], ["In", 0.813, 0.0388, 0.9737], ["Hf", 0.5587, 0.2752, 0.9362], ["Hf", 0.0061, 0.509, 0.5145], ["In", 0.2616, 0.9302, 0.8291], ["O", 0.1043, 0.5225, 0.1366], ["O", 0.7281, 0.201, 0.9046], ["O", 0.027, 0.6632, 0.9375], ["O", 0.186, 0.2811, 0.0994], ["O", 0.9169, 0.7777, 0.7617], ["O", 0.8662, 0.1186, 0.361], ["O", 0.2919, 0.0813, 0.6745], ["In", 0.0344, 0.3811, 0.8164], ["Hf", 0.4584, 0.0604, 0.4058], ["O", 0.2796, 0.0691, 0.3962], ["O", 0.6535, 0.7279, 0.4302], ["Hf", 0.7472, 0.1603, 0.7315], ["In", 0.199, 0.007, 0.5377], ["In", 0.8941, 0.6109, 0.8233], ["In", 0.2374, 0.1833, 0.9589], ["In", 0.4094, 0.7017, 0.1191], ["In", 0.6317, 0.5695, 0.8716], ["O", 0.0228, 0.9789, 0.2043], ["O", 0.5463, 0.2089, 0.7743]]}, "structure_after_r2scan": {"lattice_angstrom": [[11.613, 0.107, -0.044], [0.107, 11.855, -0.037], [-0.044, -0.037, 11.693]], "sites_fractional": [["O", 0.6498, 0.0243, 0.6914], ["Hf", 0.3308, 0.7603, 0.4129], ["O", 0.208, 0.8343, 0.5092], ["O", 0.6114, 0.4895, 0.601], ["In", 0.7412, 0.8737, 0.7518], ["O", 0.4617, 0.7076, 0.287], ["In", 0.443, 0.0131, 0.0625], ["O", 0.0993, 0.0087, 0.8585], ["O", 0.5524, 0.153, 0.0633], ["Hf", 0.775, 0.4405, 0.6263], ["O", 0.241, 0.7781, 0.2437], ["O", 0.3686, 0.6276, 0.8073], ["O", 0.5082, 0.9842, 0.2297], ["O", 0.7639, 0.5014, 0.7824], ["O", 0.145, 0.4045, 0.548], ["O", 0.3714, 0.3138, 0.954], ["O", 0.6843, 0.9271, 0.9163], ["O", 0.8096, 0.5218, 0.1805], ["In", 0.6334, 0.5164, 0.1422], ["In", 0.457, 0.7312, 0.6998], ["O", 0.2012, 0.833, 0.9867], ["O", 0.1829, 0.4757, 0.8472], ["O", 0.6773, 0.2703, 0.2868], ["O", 0.4219, 0.6705, 0.5351], ["O", 0.2385, 0.6091, 0.3959], ["In", 0.5617, 0.582, 0.4564], ["In", 0.8253, 0.7305, 0.472], ["O", 0.9364, 0.4404, 0.955], ["In", 0.0621, 0.796, 0.6268], ["Hf", 0.9458, 0.1292, 0.2097], ["O", 0.4083, 0.8943, 0.7319], ["In", 0.962, 0.2088, 0.4757], ["O", 0.7933, 0.8596, 0.5859], ["Hf", 0.8776, 0.8618, 0.1957], ["In", 0.934, 0.585, 0.0729], ["O", 0.7121, 0.8096, 0.1797], ["O", 0.8635, 0.1153, 0.5996], ["In", 0.8015, 0.4044, 0.3166], ["O", 0.3578, 0.3678, 0.6635], ["In", 0.2063, 0.6496, 0.8978], ["O", 0.1397, 0.2308, 0.8105], ["O", 0.9622, 0.4927, 0.6885], ["O", 0.8209, 0.5589, 0.5104], ["In", 0.2821, 0.4489, 0.4482], ["O", 0.7945, 0.0353, 0.1647], ["In", 0.6512, 0.7885, 0.0118], ["O", 0.7026, 0.2869, 0.6229], ["In", 0.2297, 0.2556, 0.6526], ["O", 0.5598, 0.6345, 0.035], ["In", 0.5143, 0.3468, 0.3], ["In", 0.1776, 0.9104, 0.1448], ["O", 0.9066, 0.8872, 0.0222], ["O", 0.7798, 0.6541, 0.9619], ["O", 0.9333, 0.1591, 0.0356], ["O", 0.978, 0.7219, 0.1908], ["In", 0.6422, 0.1109, 0.2264], ["In", 0.0729, 0.3717, 0.2277], ["O", 0.4688, 0.843, 0.0327], ["O", 0.4547, 0.4151, 0.4544], ["O", 0.4357, 0.8941, 0.4355], ["O", 0.8885, 0.3675, 0.4818], ["O", 0.2558, 0.369, 0.2883], ["In", 0.8375, 0.3118, 0.0154], ["In", 0.2958, 0.4257, 0.0993], ["O", 0.1644, 0.7821, 0.773], ["O", 0.671, 0.3796, 0.0285], ["O", 0.0065, 0.6796, 0.512], ["In", 0.0239, 0.8449, 0.8993], ["O", 0.6207, 0.7273, 0.7761], ["O", 0.6381, 0.0183, 0.3944], ["In", 0.5237, 0.3232, 0.6112], ["In", 0.5869, 0.841, 0.3133], ["In", 0.7939, 0.9991, 0.4809], ["O", 0.8631, 0.03, 0.8013], ["O", 0.4801, 0.1563, 0.5469], ["O", 0.4395, 0.1897, 0.2925], ["O", 0.4655, 0.438, 0.1586], ["O", 0.3028, 0.5905, 0.0393], ["O", 0.3629, 0.061, 0.9027], ["Hf", 0.0079, 0.1, 0.736], ["In", 0.3589, 0.4511, 0.8224], ["In", 0.4706, 0.061, 0.7122], ["In", 0.1176, 0.6383, 0.2669], ["O", 0.0766, 0.206, 0.3099], ["O", 0.8633, 0.8679, 0.3663], ["O", 0.5338, 0.4312, 0.8493], ["In", 0.2557, 0.1848, 0.2585], ["O", 0.2688, 0.0602, 0.1215], ["O", 0.9134, 0.2532, 0.7613], ["O", 0.0477, 0.9672, 0.6246], ["O", 0.0167, 0.5002, 0.3445], ["O", 0.9045, 0.3081, 0.1975], ["O", 0.6362, 0.4882, 0.3239], ["O", 0.0953, 0.1689, 0.5816], ["In", 0.8117, 0.0379, 0.9762], ["Hf", 0.5584, 0.2774, 0.9412], ["Hf", 0.0038, 0.509, 0.5145], ["In", 0.2633, 0.9273, 0.8318], ["O", 0.1081, 0.5163, 0.1343], ["O", 0.7283, 0.1998, 0.9079], ["O", 0.027, 0.6624, 0.9358], ["O", 0.1855, 0.2799, 0.0983], ["O", 0.916, 0.7803, 0.761], ["O", 0.8678, 0.1158, 0.3623], ["O", 0.2902, 0.0849, 0.673], ["In", 0.0332, 0.381, 0.8175], ["Hf", 0.4596, 0.0599, 0.4081], ["O", 0.2794, 0.0699, 0.3955], ["O", 0.6538, 0.7266, 0.4289], ["Hf", 0.7436, 0.1619, 0.7336], ["In", 0.1984, 0.0089, 0.5363], ["In", 0.8932, 0.6157, 0.8197], ["In", 0.2403, 0.1832, 0.9576], ["In", 0.4023, 0.7066, 0.1184], ["In", 0.6279, 0.5737, 0.871], ["O", 0.026, 0.9763, 0.2077], ["O", 0.5474, 0.2124, 0.7767]]}, "run_times": ["r²SCAN and HSE06 on the channel's crystal in our DFT code (8 atoms): 8 s on 16 vCPUs (Intel Xeon).", "melt, quench and vibrations of the glass with PET-MAD, 6 runs (117 atoms): 931 to 2,139 s each on 4 vCPUs (AMD EPYC, Intel Xeon).", "r²SCAN relaxation of the glass in our DFT code, 6 runs (117 atoms): 132 to 347 s each on 16 vCPUs (AMD EPYC, Intel Xeon).", "levels of the glass in our DFT code, once with HSE06 and twice with dielectric-dependent PBE0, 6 runs (117 atoms): 385 to 1,039 s each on 16 vCPUs (AMD EPYC, Intel Xeon).", "melt and quench of the insulator on the channel with PET-MAD, 10 runs (284 atoms): 746 to 1,629 s each on 16 vCPUs (AMD EPYC, Intel Xeon).", "r²SCAN relaxation of the stack in our DFT code, 10 runs (380 atoms): 308 to 1,079 s each on 16 vCPUs (AMD EPYC, Intel Xeon)."]}